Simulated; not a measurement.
{"formula": "ZnGa2Te2S2", "space_group": "P1", "property": "large polarons", "method": {"name": "r²SCAN+rVV10, by Fröhlich's model and Feynman's solution of it, from the band masses, the Born charges and the vibrations at Γ, with the response to a field in r²SCAN", "program": "dft", "known_error": "In our tests on six simple semiconductors and halides, the electrons' coupling lay within 20% of the value that follows from measurements in five (listed by Devreese, arXiv:cond-mat/0004497) and was half of it in CuCl (whose measured phonon we took from memory), and holes, edges of d or f bands and compounds of Pb, Bi or Po weren't tested."}, "notes": ["Spin–orbit coupling is left out. Where an edge is made of the levels of Te, other than s levels, it can change that carrier's mass severalfold, and the other values change with the mass.", "Masses are in electron masses, at the polar phonons' energy from each band edge, and α is the Fröhlich coupling. The model leaves out short-range forces, which can trap a carrier whatever its α.", "Here k is in the reciprocal vectors of the cell that is given.", "The remaining notes are on the crystal's structure and ground state.", "The gap in r²SCAN+rVV10 is typically 20 to 30% too narrow, by our tests."], "caution": "Some of these results are doubtful; see the notes after them.", "structure": {"cell": {"a": 5.531, "b": 5.727, "c": 6.741, "alpha": 113.03, "beta": 113.61, "gamma": 90.2}, "sites": [["Zn", "1a", 0, 0, 0], ["Ga", "1a", 0.2795, 0.7742, 0.4919], ["Ga", "1a", 0.4944, 0.5486, 0.9857], ["Te", "1a", 0.092, 0.1563, 0.7146], ["Te", "1a", 0.864, 0.3994, 0.2704], ["S", "1a", 0.3802, 0.8897, 0.2371], ["S", "1a", 0.6279, 0.6567, 0.7453]], "relaxed_in": "r²SCAN+rVV10", "starting_structure": "a calculated one from the Open Quantum Materials Database"}, "values": {"electron_frohlich_coupling": null, "electron_polaron_binding_meV": null, "electron_polaron_mass_m_e": null, "hole_frohlich_coupling": null, "hole_polaron_binding_meV": null, "hole_polaron_mass_m_e": null, "mean_longitudinal_polar_phonon_meV": 33}, "ground_state": {"method": "r²SCAN+rVV10", "program": "dft", "energy_above_hull_meV_per_atom": 38, "magnetic_order": "none"}, "notes_on_the_results": {"notes": ["ε∞ is 7.41 and ε₀ is 10.5, and 1/ε∞ − 1/ε₀, as a mean over directions, is 0.0397. The longitudinal polar modes that screen most lie between 18 and 44 meV.", "Electrons, at Γ: the conductivity mass is 0.19, and α uses ⟨√m⟩² = 0.20. Summed over the polar modes, α is 0.37, and with a mean phonon of 32 meV the length √(ħ/2mω) is 24.4 Å. The polaron is bound by 12.1 meV, and its mass is 0.21. None of these numbers for the electrons counts as a value, since in r²SCAN+rVV10 another valley at the zone-boundary point k = (0.5, −0.5, 0), or a flat stretch of the band, lies within 0.05 eV of their edge, and the model leaves that out.", "Holes, at Γ: the conductivity mass is 0.48, and α uses ⟨√m⟩² = 0.86. Summed over the polar modes, α is 0.81, and with a mean phonon of 32 meV the length √(ħ/2mω) is 11.8 Å. The polaron is bound by 26.0 meV, and its mass is 0.64. With the band's anisotropy, the coupling is taken to add to the polaron's mass as α = 1.58 would in a round band. By direction and band, the masses run from about 0.14 to 11 or more, so one mass stands for them only roughly. None of these numbers for the holes counts as a value, since in r²SCAN+rVV10 another valley at a point near k = (−0.01, 0.21, 0.1), or a flat stretch of the band, lies within 0.05 eV of their edge, and the model leaves that out."]}, "run_times": {"this_property": ["r²SCAN+rVV10 finite-difference Γ-point phonons with their ground state (7 atoms, 96 k-points): 2.6 min on 16 vCPUs (Intel Xeon).", "r²SCAN DFPT permittivity and Born charges with their ground state (7 atoms, 96 k-points, further k-points of its own for the field's response): 65 s on 16 vCPUs (Intel Xeon).", "r²SCAN+rVV10 single point with band energies (7 atoms, 4×4×4 k-mesh, bands at 189 k-points): 13 s on 16 vCPUs (Intel Xeon).", "r²SCAN+rVV10 single point with band energies, 5 runs (7 atoms, 4×4×4 k-mesh): from 12 s (bands at 15 k-points) to 22 s (bands at 44 k-points) on 4 vCPUs (Intel Xeon), summing to 87 s.", "Together these used 69 vCPU-minutes."]}}